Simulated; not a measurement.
{"formula": "Sc3IrGa3Sn2", "space_group": "P-62m", "property": "optical response and colour of a metal", "method": {"name": "r²SCAN", "program": "dft", "known_error": "In our tests on 21 metals, its reflectance near 633 nm missed the measured one by 4 percentage points in the median, but by 19 to 28 in copper, TiN and AuAl₂, and in an earlier test by 38 in VN."}, "notes": ["The spectrum is that of independent particles, without local fields or spin–orbit coupling. The free electrons' damping isn't calculated, but taken as 0.1 eV. The transitions between bands are smeared by 0.1 eV, and their lifetimes, which would smooth peaks and dips, are left out.", "A reflectance is a flat surface's at normal incidence, and the colour is that of its mirror reflection in daylight. They and ε are means over polarisations. The film is free-standing and has that mean ε, and the sunlight is AM1.5G. The sphere is far smaller than the wavelength, and a value for a range is a mean over photon energy. The dip is the lowest clear local minimum from 390 to 750 nm, and its place is only rough.", "The lowest plasmon is taken as the first energy at which ε₁ rises through zero with an ε₂ under 2, or under 5 if that zero is sharp. The strongest peak of energy loss can lie far higher. Over 8 eV ε₁ often grazes zero, so the plasmon can be many eV wide, and another zero could have counted. Its energy hasn't been tested against measurement."], "structure": {"cell": {"a": 7.01, "c": 4.134}, "sites": [["Sc", "3f", 0.3863, 0, 0], ["Ir", "1a", 0, 0, 0], ["Ga", "3g", 0.772, 0, 0.5], ["Sn", "2d", "1/3", "2/3", 0.5]], "relaxed_in": "r²SCAN", "starting_structure": "a calculated one from the Alexandria database"}, "values": {"unscreened_plasma_energy_of_free_electrons_eV": 2.96, "least_unscreened_plasma_energy_over_polarisations_eV": 2.9, "polarisation_of_plasmon_and_onset": "none, as they are those of the mean ε", "lowest_plasmon_eV": 14.98, "interband_onset_eV": null, "reflectance_percent": {"450 nm": 56, "550 nm": 48, "633 nm": 51, "650 nm": 51}, "permittivity_at_633_nm": {"ε1": 12, "ε2": 23}, "dip_in_reflectance": {"wavelength_nm": 530, "reflectance_percent": 47}, "interband_ε2": {"0.5 eV": 14, "0.75 eV": 8.4, "1 eV": 12, "1.25 eV": 19, "1.5 eV": 19, "2 eV": 23, "3 eV": 21, "5 eV": 9.7}, "colour_CIELAB": {"L*": 76, "a*": 3, "b*": -5, "C*": 6}, "sunlight_absorbed_by_an_opaque_piece_percent": 50, "daylight_through_a_10_nm_film_percent": 20, "width_of_hyperbolic_range_eV": 0.0, "absorption_of_a_small_sphere_in_water_um2_per_um3": {"400 to 700 nm": 9.0, "700 to 1350 nm": 3.1}, "mean_interband_ε2_from_800_to_2500_nm": 14}, "ground_state": {"method": "r²SCAN", "program": "dft", "energy_above_hull_meV_per_atom": 28, "magnetic_order": "none"}, "notes_on_the_results": {"notes": ["The free electrons' plasma energy is 2.96 eV (2.9 across c and 3.1 along c). The mean ε₁ first rises through zero at 0.64 eV, but with an ε₂ of 12 that is too damped to count as a plasmon. The lowest zero that is sharp, or has little loss, is the plasmon at 14.98 eV.", "Up to 8 eV, the mean ε₂ of the transitions between bands has local peaks of 23 at 1.8 eV and 28 at 2.6 eV. It is already over 1 at 0.3 eV, the lowest energy that is looked at, so no onset is given. A clear window, in which it stays under 1 just above the plasmon, is looked for only where the plasmon lies under 5 eV.", "At 633 nm, depending on the polarisation, it reflects 49% across c and 55% along c, a contrast of 6 points.", "Between 0.5 and 5 eV, a small sphere of it in water absorbs with its most prominent peak at 0.62 eV, where its cross-section for each volume is 5.7 μm² per μm³ and ε is −1.3 + 7.3i for the polarisation that absorbs most. By 5 eV that cross-section has risen further, to 55. The sphere's plasmon needs ε₁ near −3.5 and a small ε₂."]}, "run_times": {"this_property": ["r²SCAN single point with independent-particle optics (9 atoms, 396 k-points, 133 bands, k·p interpolation between the k-points): 84 s on 4 vCPUs (AMD EPYC)."]}}